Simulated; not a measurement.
{"formula": "PtHg2", "space_group": "P4/mmm", "property": "surface energy and work function", "of": {"face": "(1 0 0)", "terminations": ["Hg, with PtHg at 2.38 Å beneath it as cut", "PtHg, with Hg at 2.38 Å beneath it as cut"]}, "method": {"name": "r²SCAN on a slab", "program": "dft", "known_error": "In our r²SCAN tests, work functions were 0.2 eV too low on average and up to 0.7 (37 faces of 16 crystals), and five elements' mean surface energies within 21% of measurement; compounds' are untested."}, "notes": ["The surface stress is rough: in our test on one face of a metal, it went from 0.8 to 1.9 N/m with the mesh and the thickness.", "The cut breaks 14.2 Hg–Hg (3.37 Å) and 14.2 Pt–Hg (2.80 Å) bonds per nm², for the two new faces together.", "The slab's two sides differ, so its energy and stress are their means, and any pair of numbers is in the order of the terminations.", "The slab is bare and stoichiometric. A learned potential (PET-OMat) chose its cut and starting positions, from which r²SCAN relaxed it, with its middle held. A reconstruction may have been missed, and no other thickness was tried.", "The values leave out spin–orbit coupling."], "structure": {"cell": {"a": 4.766, "c": 2.951}, "sites": [["Pt", "1a", 0, 0, 0], ["Hg", "2e", 0, 0.5, 0.5]], "relaxed_in": "r²SCAN", "starting_structure": "a measured one from the Crystallography Open Database", "slab": {"atoms": 9, "thickness_A": 14.3, "surface_cell": {"a": 2.95, "b": 4.77, "gamma": 90.0}}}, "values": {"mean_surface_energy_J_per_m2": 0.66, "work_function_eV": [4.38, 4.69], "mean_tensile_surface_stress_averaged_over_directions_N_per_m": 1.4, "outer_atoms_move_out_from_slab_middle_A": [{"Hg": 0.14}, {"Pt": -0.09, "Hg": 0.17}]}, "ground_state": {"method": "r²SCAN", "program": "dft", "energy_above_hull_meV_per_atom": 19, "magnetic_order": "none"}, "notes_on_the_results": {"notes": ["Another cut of this face gives 0.64 J/m²."]}, "run_times": {"this_property": ["The learned potential PET-OMat, first guess at the structure, which DFT may not use (3 atoms): 8 s on 4 vCPUs (AMD EPYC).", "The learned potential PET-OMat, screening and relaxations of candidate slabs, 3 runs (at most 112 atoms): from 40 s (1 face) to 2.6 min (13 faces) on 16 vCPUs, summing to 4.1 min.", "r²SCAN relaxation in a fixed cell, 4 runs (cell with vacuum): from 14 s (9 atoms, 104 k-points, 4 steps) to 33 s (21 atoms, 49 k-points, 6 steps) on 16 vCPUs (AMD EPYC), summing to 97 s.", "r²SCAN single point, 4 runs: from 27 s (3 atoms, 3,000 k-points) to 63 s (9 atoms, 228 k-points, cell with vacuum) on 4 vCPUs (AMD EPYC), summing to 2.7 min.", "r²SCAN single point, 4 runs: from 12 s (6 atoms, 1,596 k-points) to 36 s (15 atoms, 171 k-points, cell with vacuum) on 16 vCPUs (AMD EPYC), summing to 94 s.", "Together these used 2.1 vCPU-hours.", "These runs were for 4 cuts of its faces together."]}}